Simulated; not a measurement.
{"formula": "Ca5NpN5", "space_group": "C2/m", "property": "Mössbauer parameters", "of": {"nucleus": "237Np"}, "method": {"name": "r²SCAN", "program": "dft", "known_error": "In our tests its isomer shifts missed 6 measured ones by 6 mm/s on average, of a range of 92."}, "notes": ["The parameters are for atoms at rest. They are calculated with harder PAW data than usual. Velocities are for the γ ray of 59.54 keV. The coupling is eQVzz, for the ground level's tabulated quadrupole moment Q of +3886 mb (Stone, IAEA, INDC(NDS)-0833, 2021).", "The isomer shift is against NpAl₂, from the density at the nucleus by a straight line that is fitted to the measured shifts of 6 sites. So few sites, of which only one is in a metal, make the known error itself unsure. The one of Np(VI) was missed by 16 mm/s when it was left out of the fit. We haven't compared this nucleus's calculated couplings with measured ones.", "Spin–orbit coupling is left out, which can move the gradients at and beside Np. In our tests it moved some heavy elements' by next to nothing, and Bi's in Bi₂Se₃ by over half.", "The gradients are those of the magnetic state, whose order, uneven filling of the orbitals or slight distortion can give a site a gradient or an asymmetry that the structure's symmetry forbids.", "The remaining notes are on the crystal's structure and ground state.", "A partly filled 5f shell has several states in r²SCAN, and a calculation can end in one that is up to 0.1 eV per atom above the lowest, with another gap and another ranking of the magnetic orders.", "The ground state's moments on neptunium are the spins alone, without the orbital moments that spin–orbit coupling brings. The real moments on neptunium, and their order, may be quite different, or they may vanish.", "r²SCAN puts the filled 5f levels of neptunium too high and the empty ones too low, so the real gap may be much wider than r²SCAN's.", "With spin–orbit coupling a gap in r²SCAN is usually too narrow, so it needn't be nearer the real one than the gap without.", "r²SCAN can choose the wrong magnetic order, or give one to a crystal that really has none."], "values": {"sites": {"Np": {"isomer_shift_mm_per_s": -47, "quadrupole_coupling_mm_per_s": null}}}, "structure": {"cell": {"a": 11.051, "b": 4.901, "c": 6.895, "beta": 108.8}, "sites": [["Ca", "2a", 0, 0, 0], ["Ca", "4i", 0.319, 0, 0.1767], ["Ca", "4i", 0.3298, 0, 0.6542], ["Np", "2c", 0, 0, 0.5], ["N", "2d", 0, 0.5, 0.5], ["N", "4i", 0.1411, 0, 0.3495], ["N", "4i", 0.1505, 0, 0.8005]], "relaxed_in": "r²SCAN", "starting_structure": "a calculated one from the Alexandria database"}, "ground_state": {"method": "r²SCAN", "program": "dft", "energy_above_hull_meV_per_atom": 11, "magnetic_order": "antiferromagnetic"}, "notes_on_the_results": {"notes": ["At Np the calculation gives a quadrupole coupling eQVzz of +27.85 mm/s, from Vzz = +14.2 along b and η = 0.50, with Vzz in 10²¹ V/m².", "No quadrupole coupling is given as a value, since the f shell may be partly filled, and this calculation can't be relied on for which of its orbitals are filled.", "No hyperfine field is given, since at Np it usually comes mostly from the 5f electrons' orbital moment, which needs spin–orbit coupling."]}, "run_times": {"this_property": ["r²SCAN single point with electric field gradients (22 atoms, 120 k-points, spin-polarised, 800 eV cutoff): 5.3 min on 16 vCPUs (Intel Xeon)."]}}